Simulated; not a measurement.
{"formula": "Mo2Rh5Pt5", "space_group": "C2/m", "property": "optical response and colour of a metal", "method": {"name": "r²SCAN", "program": "dft", "known_error": "In our tests on 21 metals, its reflectance near 633 nm missed the measured one by 4 percentage points in the median, but by 19 to 28 in copper, TiN and AuAl₂, and in an earlier test by 38 in VN."}, "notes": ["The spectrum is that of independent particles, without local fields or spin–orbit coupling. The free electrons' damping isn't calculated, but taken as 0.1 eV. The transitions between bands are smeared by 0.1 eV, and their lifetimes, which would smooth peaks and dips, are left out.", "A reflectance is a flat surface's at normal incidence, and the colour is that of its mirror reflection in daylight. They and ε are means over polarisations. The film is free-standing and has that mean ε, and the sunlight is AM1.5G. The sphere is far smaller than the wavelength, and a value for a range is a mean over photon energy.", "The lowest plasmon is taken as the first energy at which ε₁ rises through zero with an ε₂ under 2, or under 5 if that zero is sharp."], "structure": {"cell": {"a": 11.677, "b": 3.841, "c": 8.722, "beta": 116.57}, "sites": [["Mo", "4i", 0.4143, 0, 0.7421], ["Rh", "2a", 0, 0, 0], ["Rh", "4i", 0.0745, 0, 0.7496], ["Rh", "4i", 0.1666, 0, 0.4952], ["Pt", "2d", 0, 0.5, 0.5], ["Pt", "4i", 0.2444, 0, 0.2482], ["Pt", "4i", 0.3389, 0, 0.0039]], "relaxed_in": "r²SCAN", "starting_structure": "a calculated one from the Alexandria database"}, "values": {"unscreened_plasma_energy_of_free_electrons_eV": 3.42, "least_unscreened_plasma_energy_over_polarisations_eV": 3.24, "polarisation_of_plasmon_and_onset": "none, as they are those of the mean ε", "lowest_plasmon_eV": null, "interband_onset_eV": null, "reflectance_percent": {"450 nm": 74, "550 nm": 75, "633 nm": 75, "650 nm": 75}, "permittivity_at_633_nm": {"ε1": -22, "ε2": 51}, "interband_ε2": {"0.5 eV": 172, "0.75 eV": 111, "1 eV": 91, "1.25 eV": 81, "1.5 eV": 71, "2 eV": 49, "3 eV": 21, "5 eV": 6.1}, "plasmonic_quality_−ε1/ε2_at_633_nm": 0.43, "colour_CIELAB": {"L*": 89, "a*": 0, "b*": 1, "C*": 1}, "sunlight_absorbed_by_an_opaque_piece_percent": 25, "daylight_through_a_10_nm_film_percent": 7, "width_of_hyperbolic_range_eV": 0.0, "absorption_of_a_small_sphere_in_water_um2_per_um3": {"400 to 700 nm": 6.5, "700 to 1350 nm": 1.9}, "mean_interband_ε2_from_800_to_2500_nm": 98}, "ground_state": {"method": "r²SCAN", "program": "dft", "energy_above_hull_meV_per_atom": 0, "magnetic_order": "none"}, "notes_on_the_results": {"notes": ["The free electrons' plasma energy is 3.42 eV (3.6 at 13° from c, 3.5 along b and 3.2 at 39° from a). The mean ε₁ first rises through zero at 0.99 eV, but with an ε₂ of 92 that is too damped to count as a plasmon. The mean ε has no plasmon up to 24 eV.", "The mean ε₂ of the transitions between bands is already over 1 at 0.3 eV, the lowest energy that is looked at, so no onset is given.", "The absorption of a small sphere of it in water has no strong, clear peak between 0.5 and 5 eV, but rises to 68 μm² per μm³ by 5 eV. The sphere's plasmon needs ε₁ near −3.5 and a small ε₂.", "From 0.73 eV to 1.38 eV, ε₁ is negative for one polarisation and positive for another. But to count as hyperbolic it has to be larger in size than ε₂ in both, and no such range is 0.05 eV wide. Within that stretch it comes nearest at 1.00 eV, where ε is −18 + 98i nearly perpendicular to the ab plane and 15 + 85i along b."]}, "run_times": {"this_property": ["r²SCAN single point with independent-particle optics (12 atoms, 400 k-points, 217 bands, k·p interpolation between the k-points): 99 s on 16 vCPUs (AMD EPYC)."]}}